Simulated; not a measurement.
{"formula": "SeS", "space_group": "P1", "property": "large polarons", "method": {"name": "r²SCAN+rVV10, by Fröhlich's model and Feynman's solution of it, from the band masses, the Born charges and the vibrations at Γ, with the response to a field in r²SCAN", "program": "dft", "known_error": "In our tests on six simple semiconductors and halides, the electrons' coupling lay within 20% of the value that follows from measurements in five (listed by Devreese, arXiv:cond-mat/0004497) and was half of it in CuCl (whose measured phonon we took from memory), and holes, edges of d or f bands and compounds of Pb, Bi or Po weren't tested."}, "notes": ["Spin–orbit coupling is left out. Where an edge is made of the levels of Se, other than s levels, it can change that carrier's mass severalfold, and the other values change with the mass.", "Masses are in electron masses, at the polar phonons' energy from each band edge, and α is the Fröhlich coupling. The model leaves out short-range forces, which can trap a carrier whatever its α.", "Here k is in the reciprocal vectors of the cell that is given.", "The remaining notes are on the crystal's structure and ground state.", "The gap in r²SCAN+rVV10 is typically 20 to 30% too narrow, by our tests."], "values": {"electron_frohlich_coupling": null, "electron_polaron_binding_meV": null, "electron_polaron_mass_m_e": null, "hole_frohlich_coupling": null, "hole_polaron_binding_meV": null, "hole_polaron_mass_m_e": null, "mean_longitudinal_polar_phonon_meV": 20}, "structure": {"cell": {"a": 4.273, "b": 4.34, "c": 9.434, "alpha": 89.98, "beta": 90.27, "gamma": 118.15}, "sites": [["Se", "1a", 0, 0, 0], ["Se", "1a", 0.0042, 0.0058, 0.5108], ["Se", "1a", 0.7728, 0.2282, 0.1783], ["S", "1a", 0.5772, 0.8123, 0.8314], ["S", "1a", 0.5829, 0.811, 0.3437], ["S", "1a", 0.7697, 0.1977, 0.6795]], "relaxed_in": "r²SCAN+rVV10", "starting_structure": "a guess, made by putting other elements into another crystal's structure, and relaxing or resizing it with learned potentials"}, "ground_state": {"method": "r²SCAN+rVV10", "program": "dft", "energy_above_hull_meV_per_atom": 42, "magnetic_order": "none"}, "notes_on_the_results": {"notes": ["ε∞ is 7.31 and ε₀ is 7.80, and 1/ε∞ − 1/ε₀, as a mean over directions, is 0.00877. The longitudinal polar modes that screen most lie between 11 and 26 meV.", "Electrons, at a point near k = (0.33, 0.32, 0): the conductivity mass is 0.39, and α uses ⟨√m⟩² = 0.43. Summed over the polar modes, α is 0.15, and with a mean phonon of 20 meV the length √(ħ/2mω) is 21.1 Å. The polaron is bound by 3.1 meV, and its mass is 0.40. By direction and band, the masses run from about 0.21 to 0.74 or more, so one mass stands for them only roughly. None of these numbers for the electrons counts as a value, since in r²SCAN+rVV10 another valley at Γ, or a flat stretch of the band, lies within 0.05 eV of their edge, and the model leaves that out.", "Holes, at the zone-boundary point k = (0.5, −0.5, 0): the conductivity mass is 0.56, and α uses ⟨√m⟩² = 0.87. Summed over the polar modes, α is 0.22, and with a mean phonon of 20 meV the length √(ħ/2mω) is 14.8 Å. The polaron is bound by 4.4 meV, and its mass is 0.59. With the band's anisotropy, the coupling is taken to add to the polaron's mass as α = 0.34 would in a round band. By direction and band, the masses run from about 0.21 to 4.6 or more, so one mass stands for them only roughly. None of these numbers for the holes counts as a value, since in r²SCAN+rVV10 another valley at the zone-boundary point k = (0.5, 0, 0), or a flat stretch of the band, lies within 0.05 eV of their edge, and the model leaves that out."]}, "run_times": {"this_property": ["r²SCAN+rVV10 finite-difference Γ-point phonons with their ground state (6 atoms, 120 k-points): 57 s on 16 vCPUs (AMD EPYC).", "r²SCAN DFPT permittivity and Born charges with their ground state (6 atoms, 120 k-points, further k-points of its own for the field's response): 23 s on 16 vCPUs (AMD EPYC).", "r²SCAN+rVV10 single point with band energies, 2 runs (6 atoms, 60 k-points): 6 s (bands at 189 k-points) and 16 s (bands at 392 k-points) on 16 vCPUs.", "r²SCAN+rVV10 single point with band energies, 5 runs (6 atoms, 60 k-points): from 11 s (bands at 7 k-points) to 16 s (bands at 14 k-points) on 4 vCPUs (Intel Xeon), summing to 66 s.", "Together these used 32 vCPU-minutes."]}}